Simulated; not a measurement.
{"formula": "Co4Al", "space_group": "I4/m", "property": "magnetocrystalline anisotropy and orbital moments", "method": {"name": "r²SCAN with spin–orbit coupling, in the projected form, by second variation, summed by tetrahedra, without the spins' canting", "program": "dft", "known_error": "On 20 ferromagnetic metals in our tests, given their measured structures and orders, it had the measured easy direction for 16 and the anisotropy constant within a factor of two for 10, but another order can reverse its sign. r²SCAN has no unique form for spins that can tilt. On 60 random magnets with small cells, in the DFT code but with smearing, older PAW data and coarser k-meshes, the spin–orbit part in its multicollinear form, which we trust less, differed from the projected form's by a median of 21%, and had the other sign for 6."}, "notes": ["The anisotropy field is 2K/M, the magnetic hardness is √(K/μ₀M²), and the bound on the energy product is for a coercivity as large as that field.", "The anisotropy is for 0 K, and includes the dipolar energy. We haven't tested the orbital moments against measurements.", "The remaining notes are on the crystal's structure and ground state.", "r²SCAN puts the magnetic metals Cr, Fe and Co too low in energy beside many of their compounds, so one that has been made can seem unstable, most of all where that element is among its competing phases.", "r²SCAN can give a metal moments that are too large, or that the real one lacks, and can choose the wrong order."], "values": {"anisotropy_constant_MJ_per_m3": 0.13, "anisotropy_energy_meV_per_magnetic_atom": 0.011, "easy_axis": "c", "direction_is_clear_of_the_k_point_error": true, "anisotropy_field_T": 0.24, "magnetic_hardness_parameter": 0.3, "bound_on_the_energy_product_kJ_per_m3": 206, "spin_magnetisation_T": 1.33, "orbital_moments_μB": {"spins along c": {"Co": 0.066, "Al": -0.003}, "spins along a": {"Co": 0.067, "Al": -0.002}}}, "structure": {"cell": {"a": 5.594, "c": 3.628}, "sites": [["Co", "8h", 0.196, 0.4036, 0], ["Al", "2a", 0, 0, 0]], "relaxed_in": "r²SCAN", "starting_structure": "a calculated one from the Alexandria database"}, "ground_state": {"method": "r²SCAN", "program": "dft", "energy_above_hull_meV_per_atom": 91, "magnetic_order": "ferromagnetic"}, "notes_on_the_results": {"notes": ["Spin–orbit coupling is added to the collinear state by second variation. In r²SCAN the spin moments within atomic spheres are Co 1.72, Al −0.06 μB.", "The easy axis is c. Spins at right angles to it, along a, cost 0.0111 meV per magnetic atom more, so K = 0.125 MJ/m³, to within about 0.015 from the k-points and how they are summed.", "In meV per magnetic atom, the energy along a less that along c is made of +0.0078 from spin–orbit coupling in second variation with smearing, +0.0020 from removing the smearing and +0.0013 from the dipolar fields between the atoms (without a sample's shape). Half the change in each element's spin–orbit energy is Co +0.0077, Al +0.0006. That splits what two elements cause together equally between them, and would add up to the first part if second order were exact.", "Orbital moments are means over a site's atoms, projected on orthogonalised (Löwdin) atomic orbitals, in second variation, and positive where parallel to the atom's spin.", "The dipolar part is summed over the spin density of the run without spin–orbit coupling. It leaves out each atom's field on itself, taking an atom to be all the points that lie nearest to it.", "In its projected form, r²SCAN sees the spin density only along the direction that is being tested, so a tilt of the spins away from that direction has no exchange field. Symmetry lets the spins cant when they lie along some of these directions. The projected form leaves out the energy of that canting, which can exceed the whole anisotropy, and reverse its sign.", "The finest k-mesh has 8,000 points. The directions' energies are summed on it by tetrahedra, which have no smearing but converge more slowly with the k-mesh. The density, the spin and orbital moments and the elements' shares have a Gaussian smearing of 0.1 eV. The PAW data and the cutoff, of 561 eV, are the defaults of the DFT code."]}, "run_times": {"this_property": ["r²SCAN single point (5 atoms, 10×10×10 k-mesh, spin-polarised): 28 s on 4 vCPUs (Intel Xeon).", "NumPy and SciPy, dipolar sum over the spin density: 3 s on 4 vCPUs (Intel Xeon).", "r²SCAN single point with force-theorem magnetic anisotropy, continued from the converged state (5 atoms, 10×10×10 k-mesh, 20×20×20 k-mesh for the non-self-consistent bands, spin-polarised): 3.4 min on 4 vCPUs (Intel Xeon).", "Together these used 16 vCPU-minutes."]}}